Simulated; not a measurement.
{"material": "amorphous Ge₅₀Se₅₀", "family": "infrared chalcogenide glasses", "design": {"base": "Ge", "second": "Se", "second_percent": 50, "third": null, "third_percent": 0, "fourth": null, "fourth_percent": 0}, "nominal_atomic_percent": {"Ge": 50.0, "Se": 50.0}, "method": "One cell of this glass, which learned potentials quenched from the melt and DFT then relaxed. One cell's values scatter about the glass's. The melts were cooled under a load, which was chosen to bring six trial glasses near their measured densities. So fast a quench leaves more disorder than a real glass has, and the composition may really crystallise or unmix. VASP then calculated the cells in r²SCAN+rVV10 at one k-point, without spin. A cell counts as relaxed if no force is over 0.15 eV/Å. A learned potential proposes how the ions follow a strain or a field, and directions in which it slides are pinned. That can leave one cell's modulus a fifth too high. The moduli are Voigt's averages, an upper bound. Neighbours are counted within 0.4 Å of the sum of their covalent radii but not across four-membered rings, and their means are over the atoms. The mean bond length averages each kind of bond's median. The formation energy is from the elements' crystals and molecules, whose runs had their own cutoff and k-meshes, with no correction. The electrons' responses are plain r²SCAN's. The spectrum is of independent electrons on a finer mesh, with the empty bands raised by HSE06's shift. Tauc's line is fitted where α is 100,000 to 400,000 per cm. The index is at 1550 nm, from that spectrum alone. The index leaves out the defects' absorption, below the Tauc gap or under 0.25 eV in r²SCAN. A nearly gapless cell's index can be a fifth from the others'.", "check_against_measurements": {"summary": "Against measurements on chalcogenide films and glasses, this method's mean error, and its root-mean-square error in a change, were: density 3% low and 4% (32 cases, and 1 with no value); Young's modulus 14% low and 20% (32 cases); index 7% high and 11% (18 cases); dielectric constant κ 4% high and 24% (8 cases, and 2 with no value); Tauc gap 22% low and 29% (27 cases). Over amorphous materials of all sorts, they were 1% high and 2% for 50 bond lengths, and 1% high and 13% for 53 coordination numbers. Between like materials the Tauc gap did no better than predicting no change. There were too few cases to judge dielectric constant κ. No formation energy or thermal conductivity was compared.", "properties": {"density": {"bar": "met", "least_change_taken_as_resolved": "10%"}, "Young's modulus": {"bar": "missed, with an error in a change of 20%, against a bar of 13% and 44% for predicting no change", "least_change_taken_as_resolved": "22%"}, "refractive index": {"bar": "missed, with an error in a change of 11%, against a bar of 3.5% and 22% for predicting no change", "least_change_taken_as_resolved": "13%"}, "mean bond length": {"bar": "missed, with an error in a change of 2.7% among films, against a bar of 2% and 22% for predicting no change", "least_change_taken_as_resolved": "4%"}, "mean coordination number": {"bar": "missed, with an error in a change of 13% (15% among films), against a bar of 10% and 69% for predicting no change", "least_change_taken_as_resolved": "17%"}}, "failed": {"Tauc gap, between like materials": "an error in a change of 29%, against a bar of 9% and 24% for predicting no change"}}, "atoms_in_the_cell": {"Ge": 50, "Se": 50}, "density_g_per_cm3": 4.858, "youngs_modulus_gpa": 29.317, "mean_coordination": 3.02, "mean_bond_length_angstrom": 2.522, "formation_energy_ev_per_atom": -0.118, "static_dielectric_constant": 22.97, "refractive_index": 3.56, "tauc_gap_ev": 0.952, "bulk_modulus_gpa": 23.164, "shear_modulus_gpa": 11.372, "electronic_dielectric_constant": 11.205, "hse06_gap_between_levels_at_gamma_ev": 1.023, "failures": [], "structure_from_the_learned_potential": {"cubic_cell_side_angstrom": 13.801, "positions_angstrom": {"Ge": [[6.113, 4.656, 1.289], [8.463, 9.44, 9.772], [1.504, 4.99, 5.76], [2.901, 5.268, 7.82], [10.123, 3.4, 8.381], [9.584, 1.69, 3.656], [8.111, 9.577, 6.473], [10.513, 5.377, 5.024], [7.025, 4.866, 3.532], [2.473, 9.645, 13.657], [4.636, 12.479, 0.445], [2.975, 6.512, 11.209], [2.761, 11.37, 1.647], [5.847, 7.292, 8.001], [10.463, 9.452, 2.314], [11.87, 12.739, 2.066], [4.723, 2.706, 0.968], [4.775, 3.441, 10.486], [9.365, 13.097, 8.995], [12.092, 1.374, 6.839], [3.374, 4.102, 4.378], [5.286, 5.547, 5.113], [1.579, 0.632, 13.141], [10.501, 6.811, 9.107], [6.754, 12.402, 11.519], [0.313, 7.353, 10.83], [11.914, 11.196, 5.78], [4.308, 11.978, 4.779], [1.101, 8.639, 7.431], [12.15, 7.908, 13.476], [0.74, 10.457, 12.088], [2.542, 5.385, 13.689], [8.056, 11.651, 1.858], [3.801, 1.821, 5.36], [6.61, 12.94, 5.146], [7.271, 2.279, 11.162], [13.352, 8.797, 1.74], [12.748, 13.122, 10.936], [11.581, 1.103, 0.68], [6.571, 7.032, 12.749], [7.658, 0.064, 2.994], [13.252, 7.3, 3.762], [12.911, 4.316, 5.34], [1.129, 13.314, 5.722], [5.986, 0.594, 1.197], [9.95, 5.599, 1.149], [12.704, 2.671, 11.713], [3.938, 11.045, 10.422], [3.9, 13.68, 8.246], [0.182, 11.241, 2.314]], "Se": [[8.584, 7.332, 10.739], [13.023, 1.951, 4.747], [11.432, 7.688, 5.233], [13.175, 5.07, 2.963], [7.218, 0.415, 9.533], [8.448, 12.09, 6.598], [0.314, 10.752, 4.69], [7.593, 0.478, 13.106], [13.499, 2.457, 0.377], [4.648, 6.465, 0.842], [8.184, 9.71, 3.215], [8.738, 6.44, 3.233], [1.558, 7.333, 5.109], [9.749, 2.48, 1.302], [3.879, 10.123, 3.365], [10.776, 12.662, 4.159], [10.993, 0.747, 12.124], [12.685, 5.895, 12.301], [10.17, 9.192, 8.104], [2.235, 4.306, 9.889], [5.135, 4.404, 7.291], [13.512, 6.905, 8.5], [9.248, 5.384, 7.284], [7.48, 2.815, 4.481], [0.754, 1.111, 10.824], [12.947, 13.057, 7.472], [2.265, 1.554, 7.197], [2.715, 3.37, 2.177], [1.729, 7.785, 1.134], [12.46, 9.341, 11.502], [6.454, 9.809, 8.499], [9.687, 1.499, 6.986], [6.425, 10.847, 0.187], [3.038, 11.757, 6.822], [5.323, 7.842, 5.578], [1.444, 10.929, 9.906], [3.381, 0.133, 3.653], [3.282, 7.575, 8.627], [3.57, 2.968, 12.685], [5.422, 5.833, 10.843], [10.276, 11.485, 0.669], [3.738, 12.975, 12.087], [7.872, 4.895, 13.488], [13.653, 12.386, 13.198], [12.524, 3.138, 8.419], [9.819, 8.065, 0.239], [5.701, 0.901, 6.623], [4.115, 9.05, 12.037], [9.094, 11.32, 11.073], [9.352, 3.603, 10.587]]}}, "structure_relaxed_by_dft": {"cubic_cell_side_angstrom": 13.735, "positions_angstrom": {"Ge": [[6.094, 4.601, 1.17], [8.683, 9.26, 9.925], [1.476, 4.988, 5.691], [2.969, 5.268, 7.691], [9.853, 3.283, 8.175], [9.416, 1.602, 3.606], [8.642, 9.424, 6.73], [10.351, 5.305, 4.879], [7.041, 4.835, 3.427], [2.387, 9.604, 13.562], [4.58, 12.324, 0.463], [3.048, 6.475, 11.04], [2.626, 11.293, 1.613], [5.945, 7.262, 7.962], [10.412, 9.525, 2.244], [11.949, 13.019, 2.378], [4.702, 2.639, 0.837], [4.721, 3.266, 10.39], [9.62, 12.918, 9.392], [11.982, 1.315, 6.745], [3.359, 4.161, 4.26], [5.282, 5.625, 4.957], [1.35, 0.65, 13.144], [10.673, 6.428, 9.175], [6.721, 12.112, 11.564], [0.262, 7.221, 10.856], [11.895, 11.129, 6.12], [4.272, 12.11, 4.597], [0.979, 8.552, 7.423], [11.903, 7.962, 13.46], [0.678, 10.602, 12.063], [2.535, 5.368, 13.679], [7.964, 11.654, 2.027], [3.755, 1.867, 5.197], [6.583, 12.632, 5.333], [7.009, 1.9, 11.027], [13.146, 8.84, 1.774], [12.495, 13.215, 10.745], [11.305, 1.175, 0.382], [6.655, 7.02, 12.522], [7.388, 0.04, 3.181], [13.143, 7.297, 3.737], [12.765, 4.333, 5.326], [1.061, 13.165, 5.57], [5.911, 0.494, 1.232], [9.967, 5.226, 0.991], [12.868, 2.866, 11.474], [3.913, 11.011, 10.31], [3.809, 0.059, 8.111], [0.093, 11.21, 2.46]], "Se": [[8.69, 7.115, 10.809], [12.874, 1.985, 4.652], [11.308, 7.623, 5.182], [13.146, 5.073, 2.931], [7.149, 0.034, 9.471], [9.327, 11.76, 7.166], [0.418, 10.623, 4.745], [7.581, 0.315, 13.067], [13.437, 2.491, 0.259], [4.653, 6.458, 0.817], [8.259, 9.748, 3.413], [8.766, 6.38, 2.955], [1.526, 7.358, 5.077], [9.481, 2.715, 1.316], [3.86, 10.144, 3.303], [10.828, 12.574, 4.47], [10.871, 1.249, 11.55], [12.419, 5.907, 12.339], [10.553, 8.855, 8.469], [2.262, 4.265, 9.723], [5.23, 4.482, 7.139], [13.395, 6.696, 8.477], [9.205, 5.423, 7.173], [7.659, 3.014, 4.723], [0.788, 1.065, 10.686], [13.03, 13.06, 7.546], [2.19, 1.687, 7.014], [2.69, 3.462, 2.03], [1.552, 7.709, 0.989], [12.482, 9.272, 11.446], [6.758, 9.761, 8.548], [9.572, 1.281, 6.908], [6.409, 10.69, 0.359], [2.979, 11.83, 6.705], [5.408, 7.903, 5.574], [1.415, 11.052, 9.883], [3.142, 0.262, 3.49], [3.278, 7.572, 8.592], [3.464, 2.896, 12.549], [5.455, 5.665, 10.71], [10.21, 11.707, 0.947], [3.928, 12.952, 11.97], [7.813, 4.876, 13.257], [13.264, 12.435, 13.115], [12.271, 3.103, 8.348], [9.62, 8.278, 0.227], [5.628, 0.925, 6.453], [4.048, 9.049, 11.95], [9.239, 11.112, 11.281], [8.632, 3.608, 10.143]]}}, "run_times": ["melt and quench on a learned NEP in LAMMPS, and an anneal on PET-MAD-S 1.6, 6 runs (100 atoms): 1,397 to 1,467 s each on 4 vCPUs (AMD EPYC).", "r²SCAN+rVV10 relaxation in VASP, 6 runs (100 atoms): 383 to 1,181 s each on 16 vCPUs (AMD EPYC, Intel Xeon).", "r²SCAN response to a field in VASP, 4 runs (100 atoms): 1,326 to 2,323 s each on 16 vCPUs (AMD EPYC, Intel Xeon).", "r²SCAN+rVV10 force constants in VASP, 4 runs (100 atoms): 348 to 622 s each on 16 vCPUs (AMD EPYC, Intel Xeon).", "r²SCAN+rVV10 elastic constants in VASP, 6 runs (100 atoms): 581 to 1,309 s each on 16 vCPUs (Intel Xeon).", "HSE06 levels in VASP, 4 runs (100 atoms): 147 to 205 s each on 16 vCPUs (AMD EPYC, Intel Xeon).", "r²SCAN optical spectrum in VASP, 4 runs (100 atoms): 354 to 462 s each on 16 vCPUs (AMD EPYC, Intel Xeon)."]}